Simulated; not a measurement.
{"formula": "ZrP5", "space_group": "P2_1/m", "property": "electric field gradients and quadrupole couplings", "method": {"name": "r²SCAN", "program": "dft", "known_error": "In our tests on 74 crystals, none a known magnet or with a U, 83 quadrupole couplings lay typically 10% from the measured ones, but small ones can be far off, and in four salts with nearly degenerate d orbitals Fe's Mössbauer splittings were mostly 1.6 to 3 times too large."}, "notes": ["The gradients are for atoms at rest. Vzz is the tensor's principal value of largest size. A coupling is the size of eQVzz/h, for the isotope's tabulated quadrupole moment Q (Stone, IAEA, INDC(NDS)-0833, 2021). A site's number counts its element's sites in the structure's order.", "The gradients are those of the magnetic state, whose order, uneven filling of the orbitals or slight distortion can give a site a gradient or an asymmetry that the structure's symmetry forbids. Where it makes a site's atoms differ, the largest is given. An NQR line leaves out the hyperfine field of that order, which would split it."], "caution": "Some of these results are doubtful; see the notes after them.", "structure": {"cell": {"a": 4.757, "b": 9.08, "c": 5.142, "beta": 101.65}, "sites": [["Zr", "2e", 0.0113, 0.25, 0.1618], ["P", "2e", 0.7483, 0.25, 0.617], ["P", "4f", 0.2736, 0.0266, 0.9091], ["P", "4f", 0.3808, 0.0982, 0.5366]], "relaxed_in": "r²SCAN", "starting_structure": "a calculated one from the Alexandria database"}, "values": {"sites": {"Zr": {"Vzz_1e21_V_per_m2": 5.48, "asymmetry": 0.31, "Vzz_axis": "at 65° to its shortest bond (to P)", "isotope": "91Zr", "quadrupole_coupling_size_MHz": 23.3, "highest_NQR_line_MHz": 6.86}, "P1": {"Vzz_1e21_V_per_m2": -8.7, "asymmetry": 0.27}, "P2": {"Vzz_1e21_V_per_m2": -8.6, "asymmetry": 0.54}, "P3": {"Vzz_1e21_V_per_m2": -5.73, "asymmetry": 0.17}}}, "ground_state": {"method": "r²SCAN", "program": "dft", "energy_above_hull_meV_per_atom": 73, "magnetic_order": "antiferromagnetic"}, "notes_on_the_results": {"notes": ["At P1, P2 and P3, a coarser mesh of k-points may change the gradient by up to a quarter, or by 0.04 × 10²¹ V/m² where it is small.", "The remaining notes are on the crystal's structure and ground state.", "Only some starts reach its moments, and DFT often gives such a metal moments that the real one lacks, so this one's may not be real."]}, "run_times": {"this_property": ["r²SCAN single point with electric field gradients, 2 runs (24 atoms, spin-polarised): 43 s (250 k-points) and 91 s (504 k-points) on 16 vCPUs (AMD EPYC)."]}}